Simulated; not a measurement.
{"material": "amorphous SiO₂/largely crystalline HfO₂ with an oxide layer of Pr", "family": "dipole layers between amorphous silica and largely crystalline hafnia", "design": {"dopant": "Pr", "codopant": null, "share": 50}, "added_cations_1e14_per_cm2": {"Pr": 7.26}, "method": "Learned potentials made this structure. NEP89 quenched the two films, and PET-MAD relaxed them, and then, with every mass set to 25 u, melted the middle of the stack at 5000 K, held it at 3200 K for 4.5 ps, cooled it to 1400 K in 9 ps and then to 100 K, and relaxed it. r²SCAN in our DFT code at 500 eV (PAW, Γ point, dipole correction) then relaxed it for up to 12 steps, towards 0.12 eV/Å. Atoms tagged 0 stayed where the potentials put them, and those tagged 2 moved as one body. The undoped stacks' and crystalline oxides' values were calculated beforehand in our DFT code, with the same PAW files. A threshold shift is the vacuum step of a blank, which is the same stack with a layer of HfO₂, less this stack's. The learned potential is poor for open 4f shells, so it melted La in place of Pr, and only the DFT relaxation tells the two apart. There Pr is trivalent, with its 4f electrons held in the core, so their levels are left out of the gap.", "check_against_measurements": "This method missed its check: for six elements, differences between mean shifts were 0.32 V off, where 0.25 was allowed and predicting no change gives 0.44. That supports a large change's direction, and not its size. The other quantities are unchecked. No measured shift was compared for Pr.", "limits": "There is no silicon channel, gate metal or fixed charge, and the layer was put at the interface by hand. The potentials have no explicit long-range electrostatics. PET-MAD's energies favour large dipoles more than r²SCAN's do, so it probably exaggerates differences between layers. The slab's free faces can set its gap. The melt's height is fixed by an assumed volume for each oxide, which the added thickness mostly repeats.", "note": "This is one small glass. Its step scatters from glass to glass by 0.6 to 1.2 V, depending on the layer, so only the mean of many is a prediction. A state's shares are as our DFT code divides it among the atoms, and another division would give other shares.", "caution": "Some of these results are doubtful; see the notes after them.", "zero_of_the_shifts": "The blank only adds HfO₂ to HfO₂, which should shift nothing, yet its vacuum step lies 0.26 ± 0.05 V from that of the stack with no layer, for an unknown cause. So the zero of these shifts is unsure by about that much, and those from the blank were mostly more negative than the measured ones.", "threshold_shift_of_all_cells_V": {"mean": -0.682, "standard_error": 0.071, "cells": 128, "mean_from_the_stack_with_no_layer": -0.417}, "r2SCAN": {"vacuum_step_hafnia_less_silica_eV": -0.35, "slab_gap_eV": 3.826, "highest_filled_state_shares": {"Si": 0.0, "O": 0.94, "Hf": 0.05, "Pr": 0.0}, "lowest_empty_state_shares": {"Si": 0.2, "O": 0.61, "Hf": 0.0, "Pr": 0.19}, "threshold_shift_V": -1.433, "largest_force_left_eV_per_angstrom": 0.204, "dopants": {"Pr": {"effective_coordination_number": 5.51, "oxygen_bond_angstrom": 2.392, "share_of_its_oxygens_on_Si": 0.53, "share_of_its_oxygens_on_Hf": 0.53}}, "Si_O_Si_bridges": 39, "oxygens_on_one_Si": 18, "O_O_bonds": 0}, "structure_from_the_learned_potentials": {"cell_angstrom": [10.5, 10.5, 30.0], "elements": "Si Si Si O O Si O Si O O O O O Si O Si O Si O O O Si O O Si O O O O O Si Si Si O Si Si O Si O O O O Si O Si O O O O O Si Si O O O Si Si O O O Si O O Si O O O O O O O O O O Hf O Hf Hf Hf O O Hf O O O O O O Hf Hf O Hf Hf O O Hf Hf O O Hf Hf Hf O O O Hf O Hf O Hf Hf O O O O O Hf O O Hf O O O O O O O O O O Hf O O O O O Hf O O Hf O O O Hf O Pr O O O O O O Pr Pr O Pr Pr Pr O Pr O O Pr O", "tags": "01111111100001010101110111110010001100111110011111000000000100001001011121112222112112211221212212122121211122121112112211112121121122212122222111111111111111111111", "positions_angstrom": [[6.223, 4.49, 6.726], [6.163, 4.606, 9.82], [8.814, 3.99, 11.212], [9.913, 5.21, 11.701], [5.92, 0.218, 15.217], [1.007, 5.511, 11.033], [0.958, 4.969, 9.515], [5.976, 10.15, 13.654], [0.3, 6.685, 14.053], [4.187, 0.811, 6.076], [7.568, 8.087, 6.178], [6.368, 3.982, 8.254], [7.666, 4.291, 5.978], [1.056, 7.683, 15.135], [9.73, 7.758, 7.659], [8.598, 5.172, 15.744], [4.166, 2.169, 8.27], [7.991, 1.217, 12.199], [9.373, 4.705, 7.913], [9.081, 0.423, 13.035], [4.473, 9.908, 12.984], [3.46, 6.095, 15.274], [4.89, 8.663, 6.531], [4.73, 6.372, 16.229], [4.797, 1.329, 15.758], [5.486, 6.115, 10.094], [6.117, 8.997, 10.581], [3.656, 7.868, 9.681], [3.679, 10.112, 8.369], [10.27, 10.38, 7.386], [7.136, 10.079, 9.668], [9.988, 9.17, 8.4], [6.169, 7.696, 6.986], [6.127, 0.39, 8.551], [5.312, 7.712, 9.803], [3.465, 0.082, 11.834], [9.416, 6.224, 5.629], [9.2, 7.764, 6.124], [9.628, 3.164, 10.101], [2.619, 1.256, 12.514], [1.928, 4.614, 11.969], [3.669, 5.145, 13.983], [2.097, 8.379, 10.105], [8.571, 9.499, 9.077], [10.389, 3.931, 8.925], [0.545, 9.157, 14.702], [7.691, 0.712, 10.68], [7.634, 4.873, 10.561], [1.331, 7.108, 10.853], [2.687, 7.529, 14.894], [9.216, 4.729, 6.283], [3.746, 9.859, 6.749], [6.428, 7.874, 8.61], [5.076, 3.48, 6.121], [2.205, 9.547, 6.209], [0.645, 10.102, 6.053], [0.906, 2.618, 6.384], [0.977, 9.071, 9.02], [0.717, 1.18, 5.581], [5.338, 3.59, 10.717], [3.995, 2.358, 6.65], [5.842, 6.102, 6.688], [2.51, 2.918, 6.258], [4.596, 0.791, 9.032], [4.335, 0.788, 10.626], [0.59, 2.769, 8.004], [10.373, 3.712, 5.707], [2.442, 9.467, 11.253], [10.183, 8.895, 5.358], [7.479, 4.586, 16.76], [6.513, 0.998, 12.892], [0.7, 7.32, 16.658], [9.714, 4.689, 22.82], [10.067, 4.673, 16.292], [0.026, 2.401, 17.16], [2.601, 6.11, 18.806], [0.965, 0.554, 23.113], [6.214, 8.462, 24.21], [2.71, 3.216, 24.212], [6.214, 9.936, 22.821], [4.601, 0.883, 20.973], [9.604, 2.272, 20.546], [6.213, 1.964, 22.627], [4.503, 6.036, 20.906], [7.895, 8.542, 20.723], [4.462, 1.919, 24.585], [0.964, 1.924, 24.585], [4.442, 8.537, 20.637], [6.13, 2.256, 20.533], [9.713, 3.218, 24.212], [2.715, 9.939, 22.826], [9.635, 7.324, 20.526], [6.21, 3.214, 24.212], [9.04, 3.301, 18.529], [0.964, 7.172, 24.586], [9.717, 8.467, 24.214], [6.126, 7.478, 20.49], [2.714, 1.966, 22.627], [6.262, 8.875, 18.861], [4.463, 0.552, 23.112], [4.461, 5.8, 23.105], [8.048, 9.975, 19.262], [6.217, 7.212, 22.623], [4.2, 3.265, 20.133], [7.959, 1.919, 24.583], [0.907, 10.32, 19.013], [6.424, 6.269, 18.802], [2.465, 2.348, 20.586], [7.964, 7.169, 24.579], [0.963, 5.805, 23.109], [7.947, 4.884, 19.315], [0.96, 4.366, 24.639], [7.94, 3.437, 20.84], [0.784, 3.36, 20.618], [6.36, 3.644, 18.937], [4.462, 4.36, 24.633], [0.927, 5.618, 17.758], [0.956, 6.544, 20.985], [9.72, 1.968, 22.628], [2.714, 8.464, 24.212], [6.978, 8.879, 13.834], [0.78, 2.358, 15.22], [6.635, 1.111, 18.807], [7.938, 0.818, 20.968], [7.962, 4.362, 24.634], [7.983, 6.057, 20.971], [9.716, 9.939, 22.825], [8.127, 9.514, 17.232], [9.943, 8.935, 19.384], [6.213, 4.686, 22.82], [2.843, 7.254, 20.484], [2.459, 1.184, 18.993], [4.465, 7.167, 24.579], [2.712, 7.216, 22.625], [9.724, 7.218, 22.626], [0.867, 0.724, 20.956], [7.962, 5.801, 23.108], [9.653, 6.034, 18.888], [2.71, 4.688, 22.824], [7.963, 0.55, 23.112], [4.466, 9.609, 24.637], [7.962, 9.611, 24.638], [0.966, 9.614, 24.642], [7.28, 2.543, 17.43], [3.773, 0.363, 16.555], [0.976, 4.377, 14.24], [8.69, 1.916, 16.202], [8.293, 2.849, 12.214], [0.707, 0.441, 17.018], [8.365, 6.817, 15.629], [1.357, 3.639, 17.944], [2.341, 5.235, 16.134], [4.368, 4.702, 18.254], [2.075, 0.494, 14.891], [8.599, 4.861, 14.142], [9.021, 10.302, 15.315], [8.66, 6.972, 13.31], [6.578, 7.751, 16.832], [4.018, 2.03, 14.544], [4.291, 10.202, 18.97], [2.252, 8.863, 19.302], [9.648, 1.004, 18.915], [4.002, 3.324, 12.498], [5.445, 2.505, 16.647]]}, "structure_after_r2SCAN": {"cell_angstrom": [10.5, 10.5, 30.0], "elements": "Si Si Si O O Si O Si O O O O O Si O Si O Si O O O Si O O Si O O O O O Si Si Si O Si Si O Si O O O O Si O Si O O O O O Si Si O O O Si Si O O O Si O O Si O O O O O O O O O O Hf O Hf Hf Hf O O Hf O O O O O O Hf Hf O Hf Hf O O Hf Hf O O Hf Hf Hf O O O Hf O Hf O Hf Hf O O O O O Hf O O Hf O O O O O O O O O O Hf O O O O O Hf O O Hf O O O Hf O Pr O O O O O O Pr Pr O Pr Pr Pr O Pr O O Pr O", "tags": "01111111100001010101110111110010001100111110011111000000000100001001011121112222112112211221212212122121211122121112112211112121121122212122222111111111111111111111", "positions_angstrom": [[6.223, 4.49, 6.726], [6.119, 4.604, 9.814], [8.818, 4.038, 11.244], [9.857, 5.323, 11.615], [5.66, 0.731, 15.208], [0.889, 5.654, 10.947], [0.952, 5.02, 9.468], [5.59, 10.6, 13.667], [0.064, 7.866, 13.854], [4.187, 0.811, 6.076], [7.568, 8.087, 6.178], [6.368, 3.982, 8.254], [7.666, 4.291, 5.978], [0.942, 8.761, 14.912], [9.73, 7.758, 7.659], [8.37, 6.287, 15.604], [4.166, 2.169, 8.27], [7.832, 1.278, 12.223], [9.373, 4.705, 7.913], [8.664, 0.259, 13.154], [4.089, 10.406, 13.072], [3.263, 6.991, 15.163], [4.89, 8.663, 6.531], [4.523, 7.338, 16.105], [4.746, 2.069, 15.608], [5.484, 6.153, 10.113], [6.217, 8.998, 10.614], [3.683, 7.997, 9.851], [3.679, 10.112, 8.369], [10.27, 10.38, 7.386], [7.148, 10.114, 9.668], [9.988, 9.17, 8.4], [6.169, 7.696, 6.986], [6.127, 0.39, 8.551], [5.333, 7.754, 9.845], [3.218, 0.467, 11.789], [9.416, 6.224, 5.629], [9.2, 7.764, 6.124], [9.652, 3.202, 10.135], [2.456, 1.784, 12.279], [1.802, 4.894, 11.998], [3.38, 5.92, 13.944], [2.087, 8.526, 10.175], [8.571, 9.499, 9.077], [10.389, 3.931, 8.925], [0.634, 10.307, 14.606], [7.691, 0.748, 10.689], [7.575, 4.767, 10.547], [1.285, 7.235, 10.832], [2.523, 8.39, 14.659], [9.216, 4.729, 6.283], [3.746, 9.859, 6.749], [6.428, 7.874, 8.61], [5.076, 3.48, 6.121], [2.205, 9.547, 6.209], [0.645, 10.102, 6.053], [0.906, 2.618, 6.384], [0.977, 9.071, 9.02], [0.717, 1.18, 5.581], [5.175, 3.664, 10.664], [3.995, 2.358, 6.65], [5.842, 6.102, 6.688], [2.51, 2.918, 6.258], [4.596, 0.791, 9.032], [4.302, 0.806, 10.598], [0.59, 2.769, 8.004], [10.373, 3.712, 5.707], [2.274, 9.739, 11.233], [10.183, 8.895, 5.358], [7.264, 5.689, 16.63], [6.3, 1.277, 12.788], [0.491, 8.453, 16.434], [9.32, 5.98, 22.687], [9.841, 5.78, 16.175], [-0.177, 3.635, 17.058], [2.208, 7.443, 18.694], [0.571, 1.845, 22.98], [5.82, 9.753, 24.077], [2.316, 4.506, 24.08], [5.82, 11.227, 22.688], [4.214, 2.168, 20.852], [9.24, 3.524, 20.409], [5.819, 3.254, 22.495], [4.119, 7.284, 20.698], [7.51, 9.778, 20.609], [4.068, 3.21, 24.452], [0.57, 3.215, 24.452], [4.097, 9.788, 20.57], [5.763, 3.511, 20.38], [9.319, 4.508, 24.08], [2.321, 11.23, 22.694], [9.262, 8.536, 20.398], [5.816, 4.505, 24.079], [8.789, 4.529, 18.439], [0.57, 8.463, 24.453], [9.323, 9.758, 24.081], [5.764, 8.718, 20.332], [2.32, 3.257, 22.494], [5.884, 10.076, 18.688], [4.069, 1.843, 22.979], [4.067, 7.091, 22.973], [7.681, 11.181, 19.168], [5.823, 8.503, 22.49], [3.858, 4.534, 20.042], [7.565, 3.21, 24.451], [0.568, 11.565, 18.954], [6.067, 7.471, 18.634], [2.102, 3.626, 20.438], [7.57, 8.46, 24.446], [0.569, 7.096, 22.977], [7.601, 6.1, 19.14], [0.566, 5.657, 24.506], [7.552, 4.686, 20.679], [0.41, 4.614, 20.574], [6.022, 4.812, 18.708], [4.068, 5.651, 24.501], [0.608, 6.828, 17.644], [0.58, 7.793, 20.87], [9.326, 3.259, 22.496], [2.32, 9.755, 24.079], [6.328, 9.2, 13.917], [0.683, 3.544, 15.154], [6.284, 2.301, 18.695], [7.586, 2.069, 20.845], [7.568, 5.652, 24.502], [7.587, 7.295, 20.808], [9.322, 11.23, 22.693], [7.893, 10.572, 17.191], [9.616, 10.183, 19.36], [5.819, 5.977, 22.687], [2.46, 8.545, 20.377], [2.097, 2.437, 18.858], [4.071, 8.458, 24.446], [2.318, 8.507, 22.493], [9.33, 8.509, 22.494], [0.501, 1.997, 20.832], [7.568, 7.092, 22.975], [9.314, 7.266, 18.742], [2.316, 5.979, 22.691], [7.569, 1.841, 22.98], [4.072, 10.9, 24.504], [7.568, 10.902, 24.505], [0.572, 10.905, 24.51], [7.091, 3.68, 17.303], [3.592, 1.419, 16.53], [0.783, 5.569, 14.144], [8.538, 3.001, 16.109], [8.387, 2.852, 12.282], [0.419, 1.595, 16.901], [8.172, 7.93, 15.596], [1.07, 4.864, 17.972], [2.108, 6.287, 16.112], [4.05, 6.1, 18.306], [1.923, 1.654, 14.846], [8.387, 5.963, 14.014], [9.106, 11.314, 15.548], [8.332, 8.196, 13.249], [6.276, 8.889, 16.611], [4.021, 2.609, 14.283], [3.955, 11.433, 18.926], [1.924, 10.14, 19.214], [9.293, 2.213, 18.778], [3.845, 3.946, 12.452], [5.528, 3.316, 16.193]]}, "notes_on_the_results": {"known_limit": "Where our DFT code holds a lanthanide's 4f shell in the core, it uses pslibrary's PAW files with an added f projector. That projector was set by agreement with VASP, so a repeat in VASP isn't wholly independent. "}, "run_times": ["melt and quench of 2 cells with the learned potential PET-MAD, 64 runs (164 atoms): 1,977 to 4,476 s each on 4 vCPUs (AMD EPYC, Intel Xeon).", "r²SCAN relaxation in our DFT code, 128 runs (164 atoms): 141 to 1,120 s each on 16 vCPUs (AMD EPYC, Intel Xeon).", "HSE06 single point in our DFT code, 4 runs (164 atoms): 504 to 854 s each on 16 vCPUs (AMD EPYC, Intel Xeon)."]}